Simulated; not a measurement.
{"formula": "Ba3SrN2F2", "space_group": "Cm", "property": "orbital make-up of the electronic states", "method": {"name": "r²SCAN, with Löwdin's projections of the states", "program": "our DFT code", "known_error": "In our tests on 61 crystals, our DFT code and VASP agreed within 0.05 eV on a centre and 1 point on a share nine times in ten, but another choice of orbitals often changes a share by 10 to 60% of itself, and typically moves a centre by 0.1 eV, or by 0.3 for an early metal's d and 0.7 for a metal's p."}, "notes": ["Our DFT code projects the states on free atoms' orbitals, made orthogonal by Löwdin's method, and our own script averages over energy, so counts and shares are approximate.", "A shell's centre is the mean energy of the middle 80% of its filled states, over all its element's atoms, and its marks are the means around their 10% and 90% points. Its count includes its share of the bonds, so a formally empty shell has one too.", "What a shell has below the lowest energy that is counted, as in the 2s bands of N, O and F, is left out, so its count can be short.", "Energies are from the valence-band top, and states are counted down to −12 eV, or −17 for Ba 5p. A shell may have gaps between its marks, so its centre is a mean and needn't be a level. Weight in a distant band can pull a mark far out, and the centre too.", "The shares of the highest filled and the lowest empty state are means over any states that are degenerate with them. Those within 0.3 eV can differ, since a flatter band nearby can outweigh that state.", "The rest of the states lies in shells that aren't named, such as most elements' outer s, or in no orbital, as between the atoms. Most metals' empty p shells aren't projected on, so their neighbours' counts and shares take in part of that weight.", "The empty d shells of Ba and Sr are projected on for the shares, and not for the counts.", "The d shells of Ba and Sr are wide enough to take in part of the neighbours' states, so their weight in the filled states can be too high.", "These states are calculated without spin–orbit coupling, which would split Ba 5p.", "The remaining notes are on the crystal's structure and ground state.", "The gap in r²SCAN is typically 20 to 30% too narrow, by our tests."], "values": {"filled_shells": {"Ba 5p": {"electrons_per_atom": 5.9, "centre_eV": -12.39, "lower_mark_eV": -13.5, "upper_mark_eV": -11.1}, "N 2p": {"electrons_per_atom": 4.8, "centre_eV": -0.32, "lower_mark_eV": -0.8, "upper_mark_eV": -0.1}, "F 2p": {"electrons_per_atom": 5.8, "centre_eV": -5.62, "lower_mark_eV": -5.8, "upper_mark_eV": -5.5}}, "shares_within_0.3_eV_of_the_valence_band_top_percent": {"N 2p": 71, "Ba 5d": 17, "Sr 4d": 5, "F 2p": 1, "the rest": 7}, "shares_within_0.3_eV_of_the_conduction_band_bottom_percent": {"Ba 5d": 80, "Sr 4d": 15, "N 2p": 2, "F 2p": 1, "the rest": 2}, "shares_of_the_highest_filled_state_percent": {"N 2p": 74, "Ba 5d": 15, "Sr 4d": 4, "F 2p": 1, "the rest": 6}, "shares_of_the_lowest_empty_state_percent": {"Ba 5d": 82, "Sr 4d": 16, "N 2p": 1, "the rest": 1}}, "structure": {"cell": {"a": 13.252, "b": 3.918, "c": 6.832, "beta": 99.78}, "sites": [["Ba", "2a", 0, 0, 0], ["Ba", "2a", 0.2276, 0, 0.7363], ["Ba", "2a", 0.4973, 0, 0.4917], ["Sr", "2a", 0.7211, 0, 0.2358], ["N", "2a", 0.1115, 0, 0.3585], ["N", "2a", 0.6103, 0, 0.8665], ["F", "2a", 0.3428, 0, 0.1334], ["F", "2a", 0.8486, 0, 0.5698]], "relaxed_in": "r²SCAN", "starting_structure": "a calculated one, made by putting other elements into a structure from the Materials Project or the Crystallography Open Database and relaxing it with the learned potential PET-OMat"}, "ground_state": {"method": "r²SCAN", "program": "our DFT code", "energy_above_hull_meV_per_atom": 3, "magnetic_order": "none"}, "notes_on_the_results": {"notes": ["The highest energy at which Ba 5p holds most of the states is −11.84 eV, and the next band begins 1.40 eV above that."]}, "run_times": {"this_property": ["Our DFT code, r²SCAN single point with density of states, 2 runs (8 atoms, 196 k-points, 2,025-point k-mesh for the density of states): 45 to 55 s each on 16 vCPUs (AMD EPYC).", "Of these, the runs added for the analysis of the shells (methods run: r²SCAN) used 12 vCPU-minutes.", "Of these, the runs added for the analysis of the band edges (methods run: r²SCAN) used 15 vCPU-minutes.", "A calculation may also rest on runs that weren't added for it."]}}